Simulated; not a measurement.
{"formula": "K4NaF5", "space_group": "R-3m", "property": "refractive index and optical absorption", "method": {"name": "r²SCAN by independent particles, moved to HSE06's gap, without excitons, local fields, phonons or spin–orbit coupling", "program": "dft", "known_error": "In our tests on 54 crystals with direct gaps over 1.2 eV, it missed the refractive index measured below the gap by 3% on average, while Abbe numbers were about a quarter too high, and absorption near the edge was often only half the measured."}, "notes": ["The onsets rest on HSE06's gap, which is too narrow in such halides, and leave out excitons, which lower a real edge and so take back part of that error. In our tests on five, that gap lay from 1.5 eV under the measured edge of absorption to 0.3 above it.", "The remaining notes are on the crystal's structure and ground state.", "The gap of a halide in r²SCAN is typically 25 to 35% too narrow, by our tests."], "values": {"refractive_index_at_long_wavelengths": 1.39, "electronic_permittivity": 1.93, "refractive_index_at_589_nm": 1.39, "birefringence_at_long_wavelengths": 0.001, "birefringence_at_589_nm": 0.001, "abbe_number": 100, "onset_of_direct_absorption_at_1_per_μm_eV": 8.24, "onset_above_band_gap_eV": 0.05, "onset_of_direct_absorption_at_10_per_μm_eV": 8.95, "direct_absorption_at_589_nm_per_μm": 0, "efficiency_of_an_ideal_solar_cell_0.5_μm_thick_by_direct_absorption_percent": 0.0}, "structure": {"cell": {"a": 3.647, "c": 45.222}, "sites": [["K", "6c", 0, 0, 0.2017], ["K", "6c", 0, 0, 0.3951], ["Na", "3a", 0, 0, 0], ["F", "3b", 0, 0, 0.5], ["F", "6c", 0, 0, 0.0967], ["F", "6c", 0, 0, 0.3065]], "relaxed_in": "r²SCAN", "starting_structure": "a calculated one from the Alexandria database"}, "ground_state": {"method": "r²SCAN", "program": "dft", "energy_above_hull_meV_per_atom": 24, "magnetic_order": "none"}, "notes_on_the_results": {"notes": ["Every transition is moved up by 1.35 eV, which makes the least direct gap 8.19 eV, as in HSE06. That is also its band gap.", "The transition across r²SCAN's least direct gap, at Γ, is allowed: its Kane energy 2|p|²/m is 1.44 eV, as a mean over polarisations (0.00 across c and 4.3 along c). Another strong transition lies only 0.07 eV higher, and isn't counted.", "The polarisations' onsets lie close together: their spread, from where one reaches 1 per μm to where all do, is 0.07 eV.", "Up to 15 eV, the mean ε₂, smoothed by 0.1 eV, has peaks of 1.5 at 12.5 eV and 1.4 at 14.2 eV."]}, "run_times": {"this_property": ["HSE06 single point with band energies (10 atoms, 25 k-points, bands at 4 k-points): 9 s on 16 vCPUs (Intel Xeon).", "r²SCAN single point with independent-particle optics (10 atoms, 121 k-points, 81 bands, k·p interpolation between the k-points): 23 s on 4 vCPUs (Intel Xeon).", "r²SCAN single point with independent-particle optics (10 atoms, 121 k-points, 1 k-point for the optics, 26 empty bands): 16 s on 4 vCPUs (Intel Xeon).", "Together these used 5.0 vCPU-minutes."]}}